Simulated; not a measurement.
{"formula": "C9H12N6OS", "space_group": "P-1", "property": "spin–orbit splittings at the band edges", "method": {"name": "r²SCAN with spin–orbit coupling", "program": "dft", "known_error": "In our tests on 11 semiconductors with no atom heavier than tellurium, r²SCAN's split-off energies were typically 5% under the measured ones (in Carrier and Wei, arXiv:cond-mat/0403409), while its gaps are usually too narrow, and its spin splittings have had only one test against measurement (Sakano et al., arXiv:1205.3005)."}, "notes": ["The bands, and so the gap, were made self-consistent with spin–orbit coupling, with no atom moved.", "The crystal has an inversion, which with time reversal keeps every level twofold, so no band's spins are split.", "Coordinates of k are in the reciprocal axes of the conventional cell.", "The remaining notes are on the crystal's structure and ground state.", "In a crystal of molecules, the gap in r²SCAN+rVV10 was typically 35 to 45% narrower than by G₀W₀ in our tests."], "structure": {"cell": {"a": 7.56, "b": 7.814, "c": 9.572, "alpha": 74.82, "beta": 84.62, "gamma": 89.64}, "sites": [["C", "2i", 0.0836, 0.3957, 0.3244], ["C", "2i", 0.1211, 0.3494, 0.7508], ["C", "2i", 0.1449, 0.6459, 0.8225], ["C", "2i", 0.1684, 0.6466, 0.3652], ["C", "2i", 0.1937, 0.196, 0.9721], ["C", "2i", 0.2433, 0.3752, 0.3875], ["C", "2i", 0.2438, 0.4916, 0.7812], ["C", "2i", 0.2685, 0.7918, 0.835], ["C", "2i", 0.3405, 0.2131, 0.4286], ["H", "2i", 0.0288, 0.1636, 0.2885], ["H", "2i", 0.0661, 0.5936, 0.9276], ["H", "2i", 0.1108, 0.9593, 0.1082], ["H", "2i", 0.1631, 0.7836, 0.3692], ["H", "2i", 0.1919, 0.2936, 0.6682], ["H", "2i", 0.1912, 0.9026, 0.8556], ["H", "2i", 0.2746, 0.0732, 0.1722], ["H", "2i", 0.3387, 0.5433, 0.6866], ["H", "2i", 0.3556, 0.8399, 0.7347], ["H", "2i", 0.3483, 0.7439, 0.9259], ["H", "2i", 0.4473, 0.8949, 0.4589], ["H", "2i", 0.487, 0.6733, 0.4658], ["O", "2i", 0.2975, 0.0781, 0.3895], ["N", "2i", 0.0272, 0.719, 0.7099], ["N", "2i", 0.0385, 0.5687, 0.3094], ["N", "2i", 0.0749, 0.2093, 0.8812], ["N", "2i", 0.2009, 0.0627, 0.0916], ["N", "2i", 0.2916, 0.5345, 0.4127], ["N", "2i", 0.4743, 0.2135, 0.5109], ["S", "2i", 0.3621, 0.3645, 0.9294]], "relaxed_in": "r²SCAN+rVV10", "starting_structure": "a measured one from the Crystallography Open Database"}, "values": {"r²SCAN_gap_without_the_coupling_eV": 3.46, "r²SCAN_gap_with_the_coupling_eV": 3.46, "valence_top_at": "zone-boundary point k = (0, 0.5, 0.5)", "conduction_bottom_at": "zone-boundary point k = (0, 0, 0.5)", "valence_spin_splitting_meV": 0, "valence_spin_splitting_coefficient_α_eV_Å": 0, "conduction_spin_splitting_meV": 0, "conduction_spin_splitting_coefficient_α_eV_Å": 0}, "ground_state": {"method": "r²SCAN+rVV10", "program": "dft", "energy_above_hull_meV_per_atom": 146, "magnetic_order": "none"}, "notes_on_the_results": {"notes": ["Without the coupling, neither edge is a threefold level that lies clear of the other bands, so no split-off energy is given."]}, "run_times": {"this_property": ["r²SCAN single point, 2 runs (58 atoms): 5 s (18 k-points) and 33 s (75 k-points) on 16 vCPUs.", "r²SCAN single point with band energies, 2 runs (58 atoms, 18 k-points): 15 s (bands at 29 k-points) and 27 s (bands at 108 k-points) on 16 vCPUs (Intel Xeon).", "r²SCAN+SOC single point with band energies (58 atoms, 18 k-points, with a search for the band edges over many further k-points): 31 s on 16 vCPUs (Intel Xeon).", "Together these used 30 vCPU-minutes."]}}